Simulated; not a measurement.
{"formula": "MnPtGa", "space_group": "P6_3/mmc", "property": "surface energy and work function", "of": {"face": "(1 0 -1 1)", "termination": "half a plane of Mn, with Ga at 0.26 Å beneath it as cut"}, "method": {"name": "r²SCAN on a slab", "program": "dft", "known_error": "In our r²SCAN tests on four faces of Fe and Ni, work functions were 0.25 to 1.0 eV too low, and Fe's mean surface energy matched measurement; other magnets' are untested."}, "notes": ["The slab was started in the crystal's magnetic order, and no other was tried at the face.", "The surface stress is rough: in our test on one face of a metal, it went from 0.8 to 1.9 N/m with the mesh and the thickness.", "The moments are sizes, for each element's outermost atoms, however deep those lie. Each is within a sphere whose radius is about 0.4 of its atom's shortest bond, so a change in that bond at the face changes the value by that alone.", "The cut leaves half of one plane on each side, and a face that ends in a whole plane can have very different values.", "The cut breaks 24.1 Mn–Ga (2.86 Å), 17.2 Mn–Pt (2.86 Å), 13.8 Pt–Ga (2.50 to 2.79 Å) and 3.4 Mn–Mn (2.79 Å) bonds per nm², for the two new faces together.", "The slab is bare and stoichiometric. A learned potential (PET-OMat) chose its cut and starting positions, from which r²SCAN relaxed it. A reconstruction may have been missed, and no other thickness was tried.", "The values leave out spin–orbit coupling.", "The remaining notes are on the crystal's structure and ground state.", "r²SCAN can give a metal moments that are too large, or that the real one lacks, and can choose the wrong order.", "r²SCAN's large moments on Mn made several metals' volumes over 5% too large in our tests."], "structure": {"cell": {"a": 4.326, "c": 5.577}, "sites": [["Mn", "2a", 0, 0, 0], ["Pt", "2c", "1/3", "2/3", 0.25], ["Ga", "2d", "1/3", "2/3", 0.75]], "relaxed_in": "r²SCAN", "starting_structure": "a measured one from the Crystallography Open Database", "slab": {"atoms": 48, "thickness_A": 12.4, "surface_cell": {"a": 4.33, "b": 13.44, "gamma": 90.0}}}, "values": {"surface_energy_J_per_m2": 1.53, "work_function_eV": 4.34, "tensile_surface_stress_averaged_over_directions_N_per_m": 1.9, "outer_atoms_move_out_from_slab_middle_A": {"Mn": -0.26}, "moment_within_spheres_of_topmost_atoms_μB": {"Mn": 4.13}, "their_moment_within_spheres_in_the_crystal_μB": {"Mn": 4.03}}, "ground_state": {"method": "r²SCAN", "program": "dft", "energy_above_hull_meV_per_atom": 0, "magnetic_order": "ferromagnetic"}, "notes_on_the_results": {"notes": ["Another cut of this face gives 1.55 J/m², as the mean of its two sides."]}, "run_times": {"this_property": ["The learned potential PET-OMat, first guess at the structure, which DFT may not use (6 atoms): 10 s on 4 vCPUs (Intel Xeon).", "The learned potential PET-OMat, screening and relaxations of candidate slabs, 3 runs (at most 96 atoms): from 34 s (1 face) to 3.5 min (13 faces) on 16 vCPUs, summing to 4.7 min.", "r²SCAN relaxation in a fixed cell (12 atoms, 81 k-points, spin-polarised, cell with vacuum, 5 steps): 49 s on 4 vCPUs (Intel Xeon 6975P-C).", "r²SCAN relaxation in a fixed cell (24 atoms, 45 k-points, spin-polarised, cell with vacuum, 5 steps): 5 s on one H100 GPU.", "r²SCAN relaxation in a fixed cell, 4 runs (spin-polarised, cell with vacuum): from 42 s (18 atoms, 63 k-points, 5 steps) to 2.9 min (24 atoms, 81 k-points, 5 steps) on 16 vCPUs (AMD EPYC), summing to 7.8 min.", "r²SCAN single point, 4 runs (spin-polarised): from 21 s (6 atoms, 2,028 k-points) to 4.2 min (6 atoms, 2,184 k-points) on 4 vCPUs, summing to 7.9 min.", "r²SCAN single point, 2 runs (spin-polarised): 4 s (12 atoms, 1,248 k-points) and 5 s (24 atoms, 104 k-points, cell with vacuum) on one H100 GPU.", "r²SCAN single point, 6 runs (spin-polarised): from 54 s (12 atoms, 1,260 k-points) to 3.7 min (24 atoms, 104 k-points, cell with vacuum) on 16 vCPUs (AMD EPYC), summing to 12 min.", "Together these used 7.1 vCPU-hours and 13 s of an H100.", "These runs were for 6 cuts of its faces together."]}}